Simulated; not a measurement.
{"formula": "MnRh2Ga3", "space_group": "P4/mmm", "property": "relaxed structure and formation energy", "method": {"name": "r²SCAN", "program": "dft", "known_error": "On magnetic metals in our tests, it missed measured formation enthalpies by 0.08 eV per atom and volumes by 2% on average. Its competing phases and elements may have used any of our builds. Put on one zero, their energies agreed within 0.13 meV per atom in nine of ten, but about one magnetic run in fifty ended in another state."}, "notes": ["A learned potential took the relaxation's first steps, and DFT finished it. No distortion of lower symmetry was looked for, except any that an order of spins or orbitals brings, so the crystal may be unstable against one.", "The hull is built from a list of measured and predicted phases of these elements, in the same method. Most of those were relaxed by a learned potential and then loosely by DFT, which in a few left the potential's cell as it was.", "In our tests the cohesive energies of 22 transition metals missed by 0.4 eV per atom on average, and a compound carries its elements' errors in proportion.", "The states at the Fermi level are averaged over about 0.1 eV.", "A label such as Ga1 counts that element's sites, in the structure's order.", "The formation energy is relative to antiferromagnetic δ-Mn (lower in r²SCAN than its usual form), fcc Rh and α-Ga.", "Our list of phases has no other structure of this formula, so none was compared.", "r²SCAN can give a metal moments that are too large, or that the real one lacks, and can choose the wrong order."], "structure": {"cell": {"a": 2.938, "c": 9.516}, "sites": [["Mn", "1a", 0, 0, 0], ["Rh", "2g", 0, 0, 0.3382], ["Ga", "1d", 0.5, 0.5, 0.5], ["Ga", "2h", 0.5, 0.5, 0.1731]], "relaxed_in": "r²SCAN", "before_relaxation": {"source": "a calculated one from the Alexandria database", "space_group": "P4/mmm", "cell": {"a": 2.945, "c": 9.587}, "sites": [["Mn", "1a", 0, 0, 0], ["Rh", "2g", 0, 0, 0.3354], ["Ga", "1d", 0.5, 0.5, 0.5], ["Ga", "2h", 0.5, 0.5, 0.1673]]}}, "values": {"formation_energy_eV_per_atom": -0.53, "energy_above_hull_meV_per_atom": 50, "cohesive_energy_eV_per_atom": 4.3, "band_gap_eV": 0.0, "states_at_fermi_level_per_eV_per_atom": 0.28, "unenhanced_sommerfeld_coefficient_mJ_per_K2_per_mol_of_atoms": 0.66, "density_g_per_cm3": 9.5, "volume_Å3_per_atom": 13.69, "magnetic_order": "antiferromagnetic", "kind_of_order_is_decided_in_this_method": true, "net_moment_μB_per_formula_unit": 0.0, "dimensions_of_bonding": 3, "is_polar": false, "nearest_neighbours_Å": {"Rh–Ga": 2.59, "Mn–Ga": 2.65}, "neighbours": {"Mn": "8 Ga at 2.65 Å and 4 Mn at 2.94 Å", "Rh": "8 Ga (4 at 2.59 and 4 at 2.60 Å) and 5 Rh (4 at 2.94 and 1 at 3.08 Å)", "Ga1": "8 Rh at 2.59 Å and 4 Ga at 2.94 Å", "Ga2": "4 Rh at 2.60 Å, 4 Mn at 2.65 Å and 4 Ga at 2.94 Å"}, "shortest_distances_of_other_pairs_Å": {"Mn–Rh": 3.22}, "lowest_mixture_of_other_formulas": [{"formula": "Rh3Ga5", "space_group": "P-1", "share_of_atoms": 0.381, "formation_energy_eV_per_atom": -0.633, "structure_is_from": "the Materials Project"}, {"formula": "MnRh4Ga3", "space_group": "R-3m", "share_of_atoms": 0.381, "formation_energy_eV_per_atom": -0.741, "structure_is_by_analogy": true}, {"formula": "MnGa", "space_group": "P4/mmm", "share_of_atoms": 0.238, "formation_energy_eV_per_atom": -0.236, "structure_is_from": "the Materials Project"}], "energy_above_that_mixture_meV_per_atom": 50}, "notes_on_the_results": {"notes": ["Its electrons could fill whole bands, but these overlap the next by at least 1.41 eV."]}, "run_times": {"relaxation_and_ground_state": ["The learned potential PET-OMat, first guess at the structure, which DFT may not use (6 atoms): 8 s on 4 vCPUs (AMD EPYC).", "r²SCAN single point, 9 runs (spin-polarised): from 7 s (6 atoms, 128 k-points) to 17 s (6 atoms, 1,152 k-points) on 4 vCPUs (AMD EPYC), summing to 1.9 min.", "r²SCAN single point, 6 runs (spin-polarised): from 9 s (12 atoms, 512 k-points) to 41 s (24 atoms, 288 k-points) on 16 vCPUs (AMD EPYC), summing to 1.7 min.", "r²SCAN relaxation, 4 runs (spin-polarised): from 8 s (6 atoms, 486 k-points, 6 steps) to 25 s (24 atoms, 126 k-points, 6 steps) on 16 vCPUs (AMD EPYC), summing to 61 s.", "r²SCAN single point with band energies (12 atoms, 576 k-points, bands at 155 k-points, spin-polarised): 20 s on 16 vCPUs (AMD EPYC).", "Together these used 58 vCPU-minutes."]}}